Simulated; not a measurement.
{"formula": "Mn4OF6", "space_group": "P6_3mc", "property": "electric field gradients and quadrupole couplings", "method": {"name": "r²SCAN+U (U = 1.7 eV on Mn)", "program": "dft", "known_error": "In our tests on 74 crystals, none a known magnet or with a U, 83 quadrupole couplings lay typically 10% from the measured ones, but small ones can be far off, and in four salts with nearly degenerate d orbitals Fe's Mössbauer splittings were mostly 1.6 to 3 times too large."}, "notes": ["The gradients are for atoms at rest. Vzz is the tensor's principal value of largest size. A coupling is the size of eQVzz/h, for the isotope's tabulated quadrupole moment Q (Stone, IAEA, INDC(NDS)-0833, 2021). A site's number counts its element's sites in the structure's order.", "The gradients are those of the magnetic state, whose order, uneven filling of the orbitals or slight distortion can give a site a gradient or an asymmetry that the structure's symmetry forbids. Where it makes a site's atoms differ, the largest is given. An NQR line leaves out the hyperfine field of that order, which would split it.", "The remaining notes are on the crystal's structure and ground state.", "In our tests on five chlorides and bromides, the gap in r²SCAN with a U was up to 1.5 eV too narrow. We have tested no fluoride, whose gap may be several eV too narrow.", "r²SCAN+U can choose the wrong magnetic order, or give one to a crystal that really has none."], "caution": "The crystal's structure or ground state is in some doubt; see the notes after the results.", "structure": {"cell": {"a": 7.32, "c": 5.52}, "sites": [["Mn", "2b", "1/3", "2/3", 0], ["Mn", "6c", 0.1842, 0.8158, 0.4785], ["O", "2b", "1/3", "2/3", 0.3526], ["F", "6c", 0.1295, 0.8705, 0.0861], ["F", "6c", 0.4591, 0.5409, 0.7552]], "relaxed_in": "r²SCAN+U (U = 1.7 eV on Mn)", "starting_structure": "a calculated one from the Alexandria database"}, "values": {"sites": {"Mn1": {"Vzz_1e21_V_per_m2": -11.1, "asymmetry": 0.0, "Vzz_axis": "along c (towards a neighbouring O)", "isotope": "55Mn", "quadrupole_coupling_size_MHz": 88.4, "highest_NQR_line_MHz": 26.5}, "Mn2": {"Vzz_1e21_V_per_m2": -8.27, "asymmetry": 0.08, "Vzz_axis": "towards a neighbouring O", "isotope": "55Mn", "quadrupole_coupling_size_MHz": 66.0, "highest_NQR_line_MHz": 19.8}, "O": {"Vzz_1e21_V_per_m2": 0.31, "asymmetry": 0.22, "isotope": "17O", "quadrupole_coupling_size_MHz": 0.193, "highest_NQR_line_MHz": 0.057}, "F1": {"Vzz_1e21_V_per_m2": -4.57, "asymmetry": 0.67}, "F2": {"Vzz_1e21_V_per_m2": -2.63, "asymmetry": 0.3}}}, "ground_state": {"method": "r²SCAN+U", "program": "dft", "energy_above_hull_meV_per_atom": 53, "magnetic_order": "antiferromagnetic"}, "notes_on_the_results": {"notes": ["By Löwdin's projections, Mn1's d orbitals hold 5.21 electrons, and dxy + dx²−y² − (dxz + dyz)/2 − dz² is −0.06, with z along the axis of Vzz; Mn2's d orbitals hold 5.20 electrons, and dxy + dx²−y² − (dxz + dyz)/2 − dz² is −0.05, with z along the axis of Vzz. These counts move charge from anions to cations, so they compare only between sites with like neighbours, and to about 0.03 electron. A positive imbalance makes Vzz more positive, but uneven p orbitals, which aren't counted, often outweigh it.", "The remaining notes are on the crystal's structure and ground state.", "Another structure of this formula, one from the Materials Project in space group P4_2/nmc, lies 49 meV per atom below the crystal.", "In its magnetic order, a distortion strains the crystal by up to 0.3% and shifts atoms by up to 0.01 Å, which is averaged out in the structure that is given."]}, "run_times": {"this_property": ["r²SCAN+U single point with electric field gradients (22 atoms, 175 k-points, spin-polarised): 2.4 min on 16 vCPUs (Intel Xeon).", "r²SCAN+U single point (22 atoms, 175 k-points, spin-polarised): 2.5 min on 16 vCPUs (Intel Xeon).", "Together these used 79 vCPU-minutes."]}}